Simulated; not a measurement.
{"material": "amorphous Ta₀.₇La₀.₃O₂.₂ on 4H-SiC", "family": "amorphous insulators on GaN and silicon carbide", "design": {"channel": "4H-SiC", "host": "Ta", "guest": "La", "share": 0.3, "nitrogen": 0}, "what": "one periodic stack of amorphous Ta₀.₇La₀.₃O₂.₂ and 4H-SiC(0001), with two interfaces", "formula": "La9Ta21C120H24O78Si120", "method": "Quenched from the melt with the learned potential PET-MAD, and partly relaxed in r²SCAN with the channel's inner planes held. The barriers use this stack's line-up, HSE06 edges for the channel, and dielectric-dependent PBE0 edges for the vibrating glass. The channel is two mirrored halves, whose backs are capped with hydrogen and face each other across a gap.", "check_against_measurements": {"summary": "Barriers for holes were compared with 18 photoemission values from three groups, mostly of simple oxides on GaN. A change of insulator within one group's values was 0.63 eV off, against 1.03 eV for predicting no change, but among the metal oxides alone it was hardly better than predicting no change. Barriers for electrons failed the same check (1.6 eV off, no better than no change), and oxynitrides, the interface's own dipole and the other properties are unchecked.", "properties": {"barrier for holes": {"bar": "missed, with an error in a change of 0.63 eV, where 0.5 was allowed and predicting no change gives 1.03", "least_change_taken_as_resolved": "0.65 eV"}}, "failed": {"barrier for electrons": "an error in a change of 1.63 eV, against a bar of 0.50 and 1.60 for predicting no change"}}, "caveats": ["The hybrid's gaps of these glasses can miss those of real films by about 2 eV either way. Silica's is 9.9 eV against a measured 8.9 (Afanas'ev and Stesmans, 2000), and MgO's barriers on GaN are 2.3 eV for holes and 0.1 for electrons, against a measured 1.2 and 2.8 (Supardan and colleagues, 2019)."], "caution": "Some of these results are doubtful; see the notes after them.", "quench_ps": 14.1, "barriers_ev": {"electrons": 0.39, "holes": 2.196}, "r2scan_gap_at_one_k_point_ev": 2.474, "largest_force_left_ev_angstrom": 0.156, "structure_from_learned_potential": {"lattice_angstrom": [[9.228, 5.328, 0.0], [-9.228, 5.328, 0.0], [0.0, 0.0, 45.087]], "sites_fractional": [["Si", 0.9942, 0.4983, 0.6074], ["Si", 0.1685, 0.8379, 0.6073], ["Si", 0.9965, 0.9996, 0.6091], ["Si", 0.1652, 0.3358, 0.6076], ["Si", 0.3303, 0.6673, 0.606], ["Si", 0.3299, 0.1688, 0.607], ["Si", 0.499, 0.507, 0.6083], ["Si", 0.6644, 0.8347, 0.6083], ["Si", 0.4996, 0.0016, 0.6071], ["Si", 0.663, 0.3336, 0.6076], ["Si", 0.8332, 0.6721, 0.6092], ["Si", 0.8335, 0.1708, 0.6076], ["C", 0.1625, 0.6673, 0.5942], ["C", 0.3341, 0.0037, 0.5934], ["C", 0.1632, 0.1662, 0.5943], ["C", 0.3323, 0.5018, 0.5932], ["C", 0.499, 0.8353, 0.5937], ["C", 0.4973, 0.3368, 0.5949], ["C", 0.667, 0.6701, 0.594], ["C", 0.8316, 0.0018, 0.5947], ["C", 0.6654, 0.168, 0.5937], ["C", 0.8293, 0.5023, 0.5943], ["C", 0.0005, 0.8358, 0.5943], ["C", 0.9987, 0.3354, 0.5932], ["Si", 0.1655, 0.6664, 0.5519], ["Si", 0.3334, 0.0007, 0.5516], ["Si", 0.1656, 0.166, 0.5522], ["Si", 0.3333, 0.5002, 0.5517], ["Si", 0.5003, 0.8338, 0.5518], ["Si", 0.4996, 0.3342, 0.5522], ["Si", 0.6669, 0.6673, 0.5522], ["Si", 0.8331, 0.0002, 0.5524], ["Si", 0.6666, 0.1668, 0.5519], ["Si", 0.8325, 0.5006, 0.5522], ["Si", 0.9999, 0.8338, 0.5523], ["Si", 0.9998, 0.3337, 0.5518], ["C", 0.1667, 0.5, 0.5381], ["C", 0.3333, 0.8333, 0.5381], ["C", 0.1667, 1.0, 0.5381], ["C", 0.3333, 0.3333, 0.5381], ["C", 0.5, 0.6667, 0.5381], ["C", 0.5, 0.1667, 0.5381], ["C", 0.6667, 0.5, 0.5381], ["C", 0.8333, 0.8333, 0.5381], ["C", 0.6667, 1.0, 0.5381], ["C", 0.8333, 0.3333, 0.5381], ["C", 0.0, 0.6667, 0.5381], ["C", 0.0, 0.1667, 0.5381], ["Si", 0.1667, 0.5, 0.4961], ["Si", 0.3333, 0.8333, 0.4961], ["Si", 0.1667, 1.0, 0.4961], ["Si", 0.3333, 0.3333, 0.4961], ["Si", 0.5, 0.6667, 0.4961], ["Si", 0.5, 0.1667, 0.4961], ["Si", 0.6667, 0.5, 0.4961], ["Si", 0.8333, 0.8333, 0.4961], ["Si", 0.6667, 1.0, 0.4961], ["Si", 0.8333, 0.3333, 0.4961], ["Si", 0.0, 0.6667, 0.4961], ["Si", 0.0, 0.1667, 0.4961], ["C", 0.1667, 0.6667, 0.4821], ["C", 0.3333, 0.0, 0.4821], ["C", 0.1667, 0.1667, 0.4821], ["C", 0.3333, 0.5, 0.4821], ["C", 0.5, 0.8333, 0.4821], ["C", 0.5, 0.3333, 0.4821], ["C", 0.6667, 0.6667, 0.4821], ["C", 0.8333, 0.0, 0.4821], ["C", 0.6667, 0.1667, 0.4821], ["C", 0.8333, 0.5, 0.4821], ["C", 0.0, 0.8333, 0.4821], ["C", 0.0, 0.3333, 0.4821], ["Si", 0.1667, 0.6667, 0.4403], ["Si", 0.3333, 0.0, 0.4403], ["Si", 0.1667, 0.1667, 0.4403], ["Si", 0.3333, 0.5, 0.4403], ["Si", 0.5, 0.8333, 0.4403], ["Si", 0.5, 0.3333, 0.4403], ["Si", 0.6667, 0.6667, 0.4403], ["Si", 0.8333, 0.0, 0.4403], ["Si", 0.6667, 0.1667, 0.4403], ["Si", 0.8333, 0.5, 0.4403], ["Si", 0.0, 0.8333, 0.4403], ["Si", 0.0, 0.3333, 0.4403], ["C", 1.0, 0.5, 0.4264], ["C", 0.1667, 0.8333, 0.4264], ["C", 0.0, 0.0, 0.4264], ["C", 0.1667, 0.3333, 0.4264], ["C", 0.3333, 0.6667, 0.4264], ["C", 0.3333, 0.1667, 0.4264], ["C", 0.5, 0.5, 0.4264], ["C", 0.6667, 0.8333, 0.4264], ["C", 0.5, 1.0, 0.4264], ["C", 0.6667, 0.3333, 0.4264], ["C", 0.8333, 0.6667, 0.4264], ["C", 0.8333, 0.1667, 0.4264], ["Si", 1.0, 0.5, 0.3844], ["Si", 0.1667, 0.8333, 0.3844], ["Si", 0.0, 0.0, 0.3844], ["Si", 0.1667, 0.3333, 0.3844], ["Si", 0.3333, 0.6667, 0.3844], ["Si", 0.3333, 0.1667, 0.3844], ["Si", 0.5, 0.5, 0.3844], ["Si", 0.6667, 0.8333, 0.3844], ["Si", 0.5, 1.0, 0.3844], ["Si", 0.6667, 0.3333, 0.3844], ["Si", 0.8333, 0.6667, 0.3844], ["Si", 0.8333, 0.1667, 0.3844], ["C", 0.1667, 0.6667, 0.3704], ["C", 0.3333, 0.0, 0.3704], ["C", 0.1667, 0.1667, 0.3704], ["C", 0.3333, 0.5, 0.3704], ["C", 0.5, 0.8333, 0.3704], ["C", 0.5, 0.3333, 0.3704], ["C", 0.6667, 0.6667, 0.3704], ["C", 0.8333, 0.0, 0.3704], ["C", 0.6667, 0.1667, 0.3704], ["C", 0.8333, 0.5, 0.3704], ["C", 0.0, 0.8333, 0.3704], ["C", 0.0, 0.3333, 0.3704], ["H", 0.1667, 0.6667, 0.3467], ["H", 0.3333, 0.0, 0.3467], ["H", 0.1667, 0.1667, 0.3467], ["H", 0.3333, 0.5, 0.3467], ["H", 0.5, 0.8333, 0.3467], ["H", 0.5, 0.3333, 0.3467], ["H", 0.6667, 0.6667, 0.3467], ["H", 0.8333, 0.0, 0.3467], ["H", 0.6667, 0.1667, 0.3467], ["H", 0.8333, 0.5, 0.3467], ["H", 0.0, 0.8333, 0.3467], ["H", 0.0, 0.3333, 0.3467], ["Si", 0.0004, 0.4983, 0.999], ["Si", 0.1609, 0.8329, 0.9981], ["Si", 0.9962, 0.9983, 0.9988], ["Si", 0.1635, 0.3344, 0.9997], ["Si", 0.3342, 0.6684, 0.0002], ["Si", 0.3357, 0.1672, 0.9993], ["Si", 0.4984, 0.4982, 0.0002], ["Si", 0.6662, 0.8305, 0.0002], ["Si", 0.5012, 0.0047, 0.9997], ["Si", 0.667, 0.3341, 0.0019], ["Si", 0.8312, 0.6664, 0.0002], ["Si", 0.8297, 0.1616, 0.0001], ["C", 0.166, 0.6679, 0.0127], ["C", 0.3302, 0.998, 0.0129], ["C", 0.1659, 0.1665, 0.0119], ["C", 0.3311, 0.5001, 0.0138], ["C", 0.4999, 0.8351, 0.0129], ["C", 0.4983, 0.3323, 0.0147], ["C", 0.6647, 0.6644, 0.0144], ["C", 0.8324, 0.9977, 0.0143], ["C", 0.6672, 0.1669, 0.0147], ["C", 0.8357, 0.5015, 0.0135], ["C", 0.998, 0.8342, 0.0136], ["C", 0.9967, 0.331, 0.0136], ["Si", 0.1665, 0.6672, 0.0553], ["Si", 0.3325, 0.9995, 0.0553], ["Si", 0.1665, 0.1665, 0.0551], ["Si", 0.3328, 0.5, 0.0558], ["Si", 0.4999, 0.8337, 0.0555], ["Si", 0.4993, 0.3329, 0.0561], ["Si", 0.6665, 0.6663, 0.0559], ["Si", 0.8334, 0.9994, 0.0559], ["Si", 0.6669, 0.1665, 0.0561], ["Si", 0.8342, 0.5005, 0.0557], ["Si", 0.9998, 0.8339, 0.0556], ["Si", 0.9992, 0.333, 0.0557], ["C", 0.1667, 0.5, 0.0697], ["C", 0.3333, 0.8333, 0.0697], ["C", 0.1667, 1.0, 0.0697], ["C", 0.3333, 0.3333, 0.0697], ["C", 0.5, 0.6667, 0.0697], ["C", 0.5, 0.1667, 0.0697], ["C", 0.6667, 0.5, 0.0697], ["C", 0.8333, 0.8333, 0.0697], ["C", 0.6667, 1.0, 0.0697], ["C", 0.8333, 0.3333, 0.0697], ["C", 0.0, 0.6667, 0.0697], ["C", 0.0, 0.1667, 0.0697], ["Si", 0.1667, 0.5, 0.1117], ["Si", 0.3333, 0.8333, 0.1117], ["Si", 0.1667, 1.0, 0.1117], ["Si", 0.3333, 0.3333, 0.1117], ["Si", 0.5, 0.6667, 0.1117], ["Si", 0.5, 0.1667, 0.1117], ["Si", 0.6667, 0.5, 0.1117], ["Si", 0.8333, 0.8333, 0.1117], ["Si", 0.6667, 1.0, 0.1117], ["Si", 0.8333, 0.3333, 0.1117], ["Si", 0.0, 0.6667, 0.1117], ["Si", 0.0, 0.1667, 0.1117], ["C", 0.1667, 0.6667, 0.1257], ["C", 0.3333, 0.0, 0.1257], ["C", 0.1667, 0.1667, 0.1257], ["C", 0.3333, 0.5, 0.1257], ["C", 0.5, 0.8333, 0.1257], ["C", 0.5, 0.3333, 0.1257], ["C", 0.6667, 0.6667, 0.1257], ["C", 0.8333, 0.0, 0.1257], ["C", 0.6667, 0.1667, 0.1257], ["C", 0.8333, 0.5, 0.1257], ["C", 0.0, 0.8333, 0.1257], ["C", 0.0, 0.3333, 0.1257], ["Si", 0.1667, 0.6667, 0.1675], ["Si", 0.3333, 0.0, 0.1675], ["Si", 0.1667, 0.1667, 0.1675], ["Si", 0.3333, 0.5, 0.1675], ["Si", 0.5, 0.8333, 0.1675], ["Si", 0.5, 0.3333, 0.1675], ["Si", 0.6667, 0.6667, 0.1675], ["Si", 0.8333, 0.0, 0.1675], ["Si", 0.6667, 0.1667, 0.1675], ["Si", 0.8333, 0.5, 0.1675], ["Si", 0.0, 0.8333, 0.1675], ["Si", 0.0, 0.3333, 0.1675], ["C", 1.0, 0.5, 0.1814], ["C", 0.1667, 0.8333, 0.1814], ["C", 0.0, 0.0, 0.1814], ["C", 0.1667, 0.3333, 0.1814], ["C", 0.3333, 0.6667, 0.1814], ["C", 0.3333, 0.1667, 0.1814], ["C", 0.5, 0.5, 0.1814], ["C", 0.6667, 0.8333, 0.1814], ["C", 0.5, 1.0, 0.1814], ["C", 0.6667, 0.3333, 0.1814], ["C", 0.8333, 0.6667, 0.1814], ["C", 0.8333, 0.1667, 0.1814], ["Si", 1.0, 0.5, 0.2234], ["Si", 0.1667, 0.8333, 0.2234], ["Si", 0.0, 0.0, 0.2234], ["Si", 0.1667, 0.3333, 0.2234], ["Si", 0.3333, 0.6667, 0.2234], ["Si", 0.3333, 0.1667, 0.2234], ["Si", 0.5, 0.5, 0.2234], ["Si", 0.6667, 0.8333, 0.2234], ["Si", 0.5, 1.0, 0.2234], ["Si", 0.6667, 0.3333, 0.2234], ["Si", 0.8333, 0.6667, 0.2234], ["Si", 0.8333, 0.1667, 0.2234], ["C", 0.1667, 0.6667, 0.2374], ["C", 0.3333, 0.0, 0.2374], ["C", 0.1667, 0.1667, 0.2374], ["C", 0.3333, 0.5, 0.2374], ["C", 0.5, 0.8333, 0.2374], ["C", 0.5, 0.3333, 0.2374], ["C", 0.6667, 0.6667, 0.2374], ["C", 0.8333, 0.0, 0.2374], ["C", 0.6667, 0.1667, 0.2374], ["C", 0.8333, 0.5, 0.2374], ["C", 0.0, 0.8333, 0.2374], ["C", 0.0, 0.3333, 0.2374], ["H", 0.1667, 0.6667, 0.2611], ["H", 0.3333, 0.0, 0.2611], ["H", 0.1667, 0.1667, 0.2611], ["H", 0.3333, 0.5, 0.2611], ["H", 0.5, 0.8333, 0.2611], ["H", 0.5, 0.3333, 0.2611], ["H", 0.6667, 0.6667, 0.2611], ["H", 0.8333, 0.0, 0.2611], ["H", 0.6667, 0.1667, 0.2611], ["H", 0.8333, 0.5, 0.2611], ["H", 0.0, 0.8333, 0.2611], ["H", 0.0, 0.3333, 0.2611], ["O", 0.3911, 0.9522, 0.7492], ["Ta", 0.2914, 0.0651, 0.7361], ["Ta", 0.0175, 0.5734, 0.8722], ["O", 0.6593, 0.3293, 0.9661], ["O", 0.7144, 0.144, 0.7603], ["O", 0.8337, 0.1896, 0.6438], ["O", 0.5064, 0.0806, 0.806], ["O", 0.6945, 0.9557, 0.8077], ["Ta", 0.6254, 0.3707, 0.8818], ["O", 0.1127, 0.9587, 0.7522], ["O", 0.2283, 0.0241, 0.8304], ["O", 0.6884, 0.2853, 0.9116], ["O", 0.6598, 0.3225, 0.6441], ["O", 0.6506, 0.1114, 0.8642], ["Ta", 0.813, 0.9957, 0.9354], ["Ta", 0.1857, 0.52, 0.9386], ["O", 0.9422, 0.641, 0.909], ["Ta", 0.3311, 0.7513, 0.7373], ["O", 0.9439, 0.1253, 0.9091], ["O", 0.553, 0.8391, 0.7502], ["O", 0.9811, 0.9896, 0.6455], ["Ta", 0.5739, 0.9799, 0.7829], ["O", 0.493, 0.241, 0.8553], ["O", 0.8761, 0.0105, 0.696], ["Ta", 0.1945, 0.3506, 0.847], ["O", 0.2939, 0.4613, 0.9146], ["O", 0.6701, 0.8281, 0.9643], ["O", 0.0497, 0.3807, 0.866], ["O", 0.4607, 0.1592, 0.6982], ["O", 0.1344, 0.8274, 0.9617], ["La", 0.6965, 0.707, 0.8309], ["O", 0.9122, 0.9307, 0.8467], ["Ta", 0.8259, 0.847, 0.6752], ["O", 0.8205, 0.4491, 0.8631], ["O", 0.7315, 0.1855, 0.7018], ["O", 0.9739, 0.4868, 0.6437], ["O", 0.3347, 0.5828, 0.7502], ["La", 0.2031, 0.2058, 0.9241], ["O", 0.1888, 0.854, 0.6437], ["O", 0.4349, 0.0318, 0.9097], ["O", 0.4734, 0.3186, 0.9133], ["O", 0.164, 0.1826, 0.8686], ["Ta", 0.8117, 0.3236, 0.6705], ["La", 0.5646, 0.6274, 0.9244], ["O", 0.3395, 0.8629, 0.8616], ["Ta", 0.357, 0.0284, 0.6677], ["O", 0.9848, 0.3905, 0.6973], ["Ta", 0.4067, 0.1872, 0.8158], ["Ta", 0.8607, 0.2812, 0.7348], ["O", 0.0262, 0.7551, 0.8589], ["O", 0.6321, 0.919, 0.9129], ["O", 0.8234, 0.8247, 0.9185], ["O", 0.553, 0.5019, 0.7407], ["Ta", 0.4548, 0.656, 0.6721], ["O", 0.5004, 0.5247, 0.6445], ["Ta", 0.3485, 0.7245, 0.8364], ["La", 0.8586, 0.139, 0.8452], ["O", 0.1073, 0.9521, 0.9041], ["Ta", 0.7872, 0.4209, 0.7964], ["O", 0.8406, 0.3059, 0.815], ["La", 0.0951, 0.2321, 0.6867], ["La", 0.2475, 0.3366, 0.7697], ["O", 0.3491, 0.4867, 0.6915], ["Ta", 0.5255, 0.1898, 0.9387], ["O", 0.1578, 0.3436, 0.9629], ["O", 0.2677, 0.2202, 0.7208], ["O", 0.8503, 0.4376, 0.7551], ["O", 0.5105, 0.0331, 0.9641], ["O", 0.6323, 0.7076, 0.6938], ["O", 0.3338, 0.6688, 0.642], ["O", 0.35, 0.1705, 0.9624], ["O", 0.7574, 0.7648, 0.7725], ["O", 0.1421, 0.6192, 0.8379], ["O", 0.6349, 0.552, 0.8764], ["Ta", 0.565, 0.6621, 0.7599], ["O", 0.5983, 0.3682, 0.8033], ["O", 0.0227, 0.4979, 0.9627], ["O", 0.3867, 0.7914, 0.7975], ["O", 0.6576, 0.8258, 0.6449], ["O", 0.1643, 0.3327, 0.6428], ["O", 0.3326, 0.3172, 0.8189], ["O", 0.3449, 0.5462, 0.847], ["O", 0.016, 0.2586, 0.7436], ["Ta", 0.0856, 0.9523, 0.8611], ["O", 0.9872, 0.9952, 0.9613], ["O", 0.1497, 0.6008, 0.9046], ["O", 0.9129, 0.7738, 0.7015], ["O", 0.4954, 0.4971, 0.9646], ["O", 0.3278, 0.16, 0.6446], ["O", 0.0849, 0.2828, 0.8127], ["O", 0.5403, 0.8054, 0.8575], ["O", 0.2208, 0.9278, 0.6987], ["O", 0.8743, 0.6173, 0.8038], ["O", 0.4897, 0.0008, 0.6442], ["La", 0.9344, 0.7259, 0.7532], ["O", 0.8423, 0.6917, 0.6453], ["O", 0.5011, 0.5968, 0.7973], ["Ta", 0.9756, 0.7893, 0.9336], ["Ta", 0.5199, 0.9552, 0.884], ["O", 0.3324, 0.6625, 0.9624], ["O", 0.3799, 0.7631, 0.6972], ["O", 0.1335, 0.6837, 0.7344], ["O", 0.8358, 0.6728, 0.9639], ["La", 0.0431, 0.6712, 0.6812], ["La", 0.5462, 0.4188, 0.6923], ["O", 0.8224, 0.1366, 0.964], ["O", 0.7897, 0.4697, 0.6914], ["O", 0.3602, 0.1795, 0.7724]]}, "structure_after_r2scan": {"lattice_angstrom": [[9.228, 5.328, 0.0], [-9.228, 5.328, 0.0], [0.0, 0.0, 45.087]], "sites_fractional": [["Si", 0.9948, 0.4973, 0.6072], ["Si", 0.1691, 0.8364, 0.6076], ["Si", 0.9968, 0.9978, 0.6093], ["Si", 0.1651, 0.3341, 0.6078], ["Si", 0.3312, 0.6654, 0.6069], ["Si", 0.3304, 0.1677, 0.6071], ["Si", 0.4994, 0.5045, 0.609], ["Si", 0.6652, 0.8326, 0.6088], ["Si", 0.5005, 0.9999, 0.607], ["Si", 0.6638, 0.3322, 0.6074], ["Si", 0.8343, 0.67, 0.6092], ["Si", 0.8342, 0.169, 0.6075], ["C", 0.1639, 0.6662, 0.5945], ["C", 0.3346, 0.0025, 0.5936], ["C", 0.1635, 0.1649, 0.5945], ["C", 0.3328, 0.5002, 0.5937], ["C", 0.4994, 0.8333, 0.5941], ["C", 0.4979, 0.3353, 0.5951], ["C", 0.6672, 0.668, 0.5944], ["C", 0.8318, 0.0001, 0.5949], ["C", 0.6659, 0.1665, 0.5937], ["C", 0.83, 0.5008, 0.5942], ["C", 0.0013, 0.8345, 0.5944], ["C", 0.9994, 0.3343, 0.5933], ["Si", 0.1657, 0.6662, 0.5521], ["Si", 0.3334, 0.0005, 0.5518], ["Si", 0.1657, 0.1658, 0.5523], ["Si", 0.3334, 0.5, 0.5521], ["Si", 0.5004, 0.8333, 0.5521], ["Si", 0.4996, 0.3341, 0.5523], ["Si", 0.6668, 0.6668, 0.5525], ["Si", 0.833, 0.9997, 0.5525], ["Si", 0.6666, 0.1665, 0.5519], ["Si", 0.8325, 0.5004, 0.5522], ["Si", 0.0001, 0.8336, 0.5524], ["Si", 0.9999, 0.3335, 0.5518], ["C", 0.1667, 0.5, 0.5381], ["C", 0.3333, 0.8333, 0.5381], ["C", 0.1667, 1.0, 0.5381], ["C", 0.3333, 0.3333, 0.5381], ["C", 0.5, 0.6667, 0.5381], ["C", 0.5, 0.1667, 0.5381], ["C", 0.6667, 0.5, 0.5381], ["C", 0.8333, 0.8333, 0.5381], ["C", 0.6667, 1.0, 0.5381], ["C", 0.8333, 0.3333, 0.5381], ["C", 0.0, 0.6667, 0.5381], ["C", 0.0, 0.1667, 0.5381], ["Si", 0.1667, 0.5, 0.4961], ["Si", 0.3333, 0.8333, 0.4961], ["Si", 0.1667, 1.0, 0.4961], ["Si", 0.3333, 0.3333, 0.4961], ["Si", 0.5, 0.6667, 0.4961], ["Si", 0.5, 0.1667, 0.4961], ["Si", 0.6667, 0.5, 0.4961], ["Si", 0.8333, 0.8333, 0.4961], ["Si", 0.6667, 1.0, 0.4961], ["Si", 0.8333, 0.3333, 0.4961], ["Si", 0.0, 0.6667, 0.4961], ["Si", 0.0, 0.1667, 0.4961], ["C", 0.1667, 0.6667, 0.4821], ["C", 0.3333, 0.0, 0.4821], ["C", 0.1667, 0.1667, 0.4821], ["C", 0.3333, 0.5, 0.4821], ["C", 0.5, 0.8333, 0.4821], ["C", 0.5, 0.3333, 0.4821], ["C", 0.6667, 0.6667, 0.4821], ["C", 0.8333, 0.0, 0.4821], ["C", 0.6667, 0.1667, 0.4821], ["C", 0.8333, 0.5, 0.4821], ["C", 0.0, 0.8333, 0.4821], ["C", 0.0, 0.3333, 0.4821], ["Si", 0.1667, 0.6667, 0.4403], ["Si", 0.3333, 0.0, 0.4403], ["Si", 0.1667, 0.1667, 0.4403], ["Si", 0.3333, 0.5, 0.4403], ["Si", 0.5, 0.8333, 0.4403], ["Si", 0.5, 0.3333, 0.4403], ["Si", 0.6667, 0.6667, 0.4403], ["Si", 0.8333, 0.0, 0.4403], ["Si", 0.6667, 0.1667, 0.4403], ["Si", 0.8333, 0.5, 0.4403], ["Si", 0.0, 0.8333, 0.4403], ["Si", 0.0, 0.3333, 0.4403], ["C", 1.0, 0.5, 0.4264], ["C", 0.1667, 0.8333, 0.4264], ["C", 0.0, 0.0, 0.4264], ["C", 0.1667, 0.3333, 0.4264], ["C", 0.3333, 0.6667, 0.4264], ["C", 0.3333, 0.1667, 0.4264], ["C", 0.5, 0.5, 0.4264], ["C", 0.6667, 0.8333, 0.4264], ["C", 0.5, 1.0, 0.4264], ["C", 0.6667, 0.3333, 0.4264], ["C", 0.8333, 0.6667, 0.4264], ["C", 0.8333, 0.1667, 0.4264], ["Si", 1.0, 0.5, 0.3844], ["Si", 0.1667, 0.8333, 0.3844], ["Si", 0.0, 0.0, 0.3844], ["Si", 0.1667, 0.3333, 0.3844], ["Si", 0.3333, 0.6667, 0.3844], ["Si", 0.3333, 0.1667, 0.3844], ["Si", 0.5, 0.5, 0.3844], ["Si", 0.6667, 0.8333, 0.3844], ["Si", 0.5, 1.0, 0.3844], ["Si", 0.6667, 0.3333, 0.3844], ["Si", 0.8333, 0.6667, 0.3844], ["Si", 0.8333, 0.1667, 0.3844], ["C", 0.1667, 0.6667, 0.3704], ["C", 0.3333, 0.0, 0.3704], ["C", 0.1667, 0.1667, 0.3704], ["C", 0.3333, 0.5, 0.3704], ["C", 0.5, 0.8333, 0.3704], ["C", 0.5, 0.3333, 0.3704], ["C", 0.6667, 0.6667, 0.3704], ["C", 0.8333, 0.0, 0.3704], ["C", 0.6667, 0.1667, 0.3704], ["C", 0.8333, 0.5, 0.3704], ["C", 0.0, 0.8333, 0.3704], ["C", 0.0, 0.3333, 0.3704], ["H", 0.1667, 0.6667, 0.3467], ["H", 0.3333, 0.0, 0.3467], ["H", 0.1667, 0.1667, 0.3467], ["H", 0.3333, 0.5, 0.3467], ["H", 0.5, 0.8333, 0.3467], ["H", 0.5, 0.3333, 0.3467], ["H", 0.6667, 0.6667, 0.3467], ["H", 0.8333, 0.0, 0.3467], ["H", 0.6667, 0.1667, 0.3467], ["H", 0.8333, 0.5, 0.3467], ["H", 0.0, 0.8333, 0.3467], ["H", 0.0, 0.3333, 0.3467], ["Si", 0.0023, 0.4977, 0.9991], ["Si", 0.1633, 0.8328, 0.9985], ["Si", 0.9988, 0.9984, 0.9991], ["Si", 0.1652, 0.3337, 0.0001], ["Si", 0.3357, 0.6679, 0.0006], ["Si", 0.3386, 0.1665, 0.9992], ["Si", 0.5006, 0.4979, 0.0004], ["Si", 0.6685, 0.8303, 0.0002], ["Si", 0.5024, 0.0032, 0.9999], ["Si", 0.6682, 0.3329, 0.0018], ["Si", 0.8335, 0.6659, 0.9997], ["Si", 0.8312, 0.1607, 0.0001], ["C", 0.1676, 0.6675, 0.0129], ["C", 0.3321, 0.9976, 0.0131], ["C", 0.1687, 0.1665, 0.0119], ["C", 0.3328, 0.4998, 0.0139], ["C", 0.5018, 0.8345, 0.013], ["C", 0.5003, 0.332, 0.0146], ["C", 0.6671, 0.6643, 0.0142], ["C", 0.8343, 0.9975, 0.0144], ["C", 0.6687, 0.166, 0.0147], ["C", 0.8368, 0.5006, 0.0132], ["C", 0.9995, 0.8335, 0.0136], ["C", 0.9979, 0.3302, 0.0136], ["Si", 0.1667, 0.667, 0.0554], ["Si", 0.3328, 0.9994, 0.0553], ["Si", 0.1671, 0.1665, 0.0551], ["Si", 0.3331, 0.4999, 0.0558], ["Si", 0.5002, 0.8336, 0.0555], ["Si", 0.4996, 0.3328, 0.056], ["Si", 0.667, 0.6663, 0.0558], ["Si", 0.8336, 0.9993, 0.0559], ["Si", 0.6671, 0.1663, 0.056], ["Si", 0.8343, 0.5003, 0.0555], ["Si", 0.9997, 0.8335, 0.0555], ["Si", 0.9992, 0.3327, 0.0556], ["C", 0.1667, 0.5, 0.0697], ["C", 0.3333, 0.8333, 0.0697], ["C", 0.1667, 1.0, 0.0697], ["C", 0.3333, 0.3333, 0.0697], ["C", 0.5, 0.6667, 0.0697], ["C", 0.5, 0.1667, 0.0697], ["C", 0.6667, 0.5, 0.0697], ["C", 0.8333, 0.8333, 0.0697], ["C", 0.6667, 1.0, 0.0697], ["C", 0.8333, 0.3333, 0.0697], ["C", 0.0, 0.6667, 0.0697], ["C", 0.0, 0.1667, 0.0697], ["Si", 0.1667, 0.5, 0.1117], ["Si", 0.3333, 0.8333, 0.1117], ["Si", 0.1667, 1.0, 0.1117], ["Si", 0.3333, 0.3333, 0.1117], ["Si", 0.5, 0.6667, 0.1117], ["Si", 0.5, 0.1667, 0.1117], ["Si", 0.6667, 0.5, 0.1117], ["Si", 0.8333, 0.8333, 0.1117], ["Si", 0.6667, 1.0, 0.1117], ["Si", 0.8333, 0.3333, 0.1117], ["Si", 0.0, 0.6667, 0.1117], ["Si", 0.0, 0.1667, 0.1117], ["C", 0.1667, 0.6667, 0.1257], ["C", 0.3333, 0.0, 0.1257], ["C", 0.1667, 0.1667, 0.1257], ["C", 0.3333, 0.5, 0.1257], ["C", 0.5, 0.8333, 0.1257], ["C", 0.5, 0.3333, 0.1257], ["C", 0.6667, 0.6667, 0.1257], ["C", 0.8333, 0.0, 0.1257], ["C", 0.6667, 0.1667, 0.1257], ["C", 0.8333, 0.5, 0.1257], ["C", 0.0, 0.8333, 0.1257], ["C", 0.0, 0.3333, 0.1257], ["Si", 0.1667, 0.6667, 0.1675], ["Si", 0.3333, 0.0, 0.1675], ["Si", 0.1667, 0.1667, 0.1675], ["Si", 0.3333, 0.5, 0.1675], ["Si", 0.5, 0.8333, 0.1675], ["Si", 0.5, 0.3333, 0.1675], ["Si", 0.6667, 0.6667, 0.1675], ["Si", 0.8333, 0.0, 0.1675], ["Si", 0.6667, 0.1667, 0.1675], ["Si", 0.8333, 0.5, 0.1675], ["Si", 0.0, 0.8333, 0.1675], ["Si", 0.0, 0.3333, 0.1675], ["C", 1.0, 0.5, 0.1814], ["C", 0.1667, 0.8333, 0.1814], ["C", 0.0, 0.0, 0.1814], ["C", 0.1667, 0.3333, 0.1814], ["C", 0.3333, 0.6667, 0.1814], ["C", 0.3333, 0.1667, 0.1814], ["C", 0.5, 0.5, 0.1814], ["C", 0.6667, 0.8333, 0.1814], ["C", 0.5, 1.0, 0.1814], ["C", 0.6667, 0.3333, 0.1814], ["C", 0.8333, 0.6667, 0.1814], ["C", 0.8333, 0.1667, 0.1814], ["Si", 1.0, 0.5, 0.2234], ["Si", 0.1667, 0.8333, 0.2234], ["Si", 0.0, 0.0, 0.2234], ["Si", 0.1667, 0.3333, 0.2234], ["Si", 0.3333, 0.6667, 0.2234], ["Si", 0.3333, 0.1667, 0.2234], ["Si", 0.5, 0.5, 0.2234], ["Si", 0.6667, 0.8333, 0.2234], ["Si", 0.5, 1.0, 0.2234], ["Si", 0.6667, 0.3333, 0.2234], ["Si", 0.8333, 0.6667, 0.2234], ["Si", 0.8333, 0.1667, 0.2234], ["C", 0.1667, 0.6667, 0.2374], ["C", 0.3333, 0.0, 0.2374], ["C", 0.1667, 0.1667, 0.2374], ["C", 0.3333, 0.5, 0.2374], ["C", 0.5, 0.8333, 0.2374], ["C", 0.5, 0.3333, 0.2374], ["C", 0.6667, 0.6667, 0.2374], ["C", 0.8333, 0.0, 0.2374], ["C", 0.6667, 0.1667, 0.2374], ["C", 0.8333, 0.5, 0.2374], ["C", 0.0, 0.8333, 0.2374], ["C", 0.0, 0.3333, 0.2374], ["H", 0.1667, 0.6667, 0.2611], ["H", 0.3333, 0.0, 0.2611], ["H", 0.1667, 0.1667, 0.2611], ["H", 0.3333, 0.5, 0.2611], ["H", 0.5, 0.8333, 0.2611], ["H", 0.5, 0.3333, 0.2611], ["H", 0.6667, 0.6667, 0.2611], ["H", 0.8333, 0.0, 0.2611], ["H", 0.6667, 0.1667, 0.2611], ["H", 0.8333, 0.5, 0.2611], ["H", 0.0, 0.8333, 0.2611], ["H", 0.0, 0.3333, 0.2611], ["O", 0.4128, 0.9643, 0.7478], ["Ta", 0.3091, 0.0719, 0.7352], ["Ta", 0.0492, 0.5772, 0.8696], ["O", 0.6611, 0.3249, 0.966], ["O", 0.7218, 0.1695, 0.7583], ["O", 0.8359, 0.1867, 0.6437], ["O", 0.5281, 0.0941, 0.8056], ["O", 0.716, 0.9776, 0.8035], ["Ta", 0.6511, 0.3739, 0.8827], ["O", 0.1302, 0.9722, 0.7524], ["O", 0.2582, 0.0424, 0.8309], ["O", 0.7031, 0.2825, 0.9128], ["O", 0.6626, 0.3217, 0.6441], ["O", 0.6775, 0.1205, 0.8645], ["Ta", 0.824, 0.9976, 0.9355], ["Ta", 0.1908, 0.5187, 0.9394], ["O", 0.9603, 0.6476, 0.9082], ["Ta", 0.3395, 0.7536, 0.7415], ["O", 0.958, 0.1295, 0.9101], ["O", 0.5719, 0.8403, 0.7493], ["O", 0.9824, 0.9861, 0.6458], ["Ta", 0.5905, 0.9993, 0.7798], ["O", 0.5232, 0.2579, 0.8539], ["O", 0.8801, 0.996, 0.697], ["Ta", 0.2173, 0.3559, 0.8469], ["O", 0.3043, 0.4631, 0.9161], ["O", 0.6762, 0.8285, 0.9642], ["O", 0.0668, 0.3829, 0.8649], ["O", 0.4697, 0.1587, 0.6977], ["O", 0.1412, 0.8287, 0.9621], ["La", 0.7187, 0.7024, 0.8345], ["O", 0.937, 0.9302, 0.8466], ["Ta", 0.8282, 0.8355, 0.6751], ["O", 0.8465, 0.459, 0.8634], ["O", 0.7576, 0.1864, 0.7006], ["O", 0.975, 0.4871, 0.6437], ["O", 0.3379, 0.5841, 0.7553], ["La", 0.2141, 0.2097, 0.9245], ["O", 0.1913, 0.8517, 0.6442], ["O", 0.4537, 0.0291, 0.9077], ["O", 0.4844, 0.3111, 0.9124], ["O", 0.1867, 0.1901, 0.8689], ["Ta", 0.8159, 0.3255, 0.6693], ["La", 0.5762, 0.6299, 0.9253], ["O", 0.3742, 0.8596, 0.8571], ["Ta", 0.3608, 0.0283, 0.6671], ["O", 0.9985, 0.4073, 0.6963], ["Ta", 0.4329, 0.2048, 0.8147], ["Ta", 0.8777, 0.3025, 0.7329], ["O", 0.0713, 0.767, 0.8586], ["O", 0.6436, 0.9139, 0.9123], ["O", 0.8361, 0.8282, 0.9186], ["O", 0.5349, 0.5008, 0.7452], ["Ta", 0.4553, 0.6541, 0.6735], ["O", 0.4993, 0.5177, 0.6454], ["Ta", 0.3867, 0.7221, 0.8318], ["La", 0.8765, 0.1397, 0.8415], ["O", 0.1219, 0.9562, 0.9042], ["Ta", 0.8123, 0.4339, 0.7963], ["O", 0.8689, 0.3197, 0.8139], ["La", 0.0898, 0.2213, 0.6858], ["La", 0.2521, 0.3318, 0.7679], ["O", 0.3481, 0.4836, 0.6924], ["Ta", 0.5325, 0.1844, 0.9382], ["O", 0.161, 0.3432, 0.9632], ["O", 0.2792, 0.2228, 0.7192], ["O", 0.874, 0.4607, 0.7551], ["O", 0.5111, 0.0272, 0.964], ["O", 0.6357, 0.6951, 0.6936], ["O", 0.3353, 0.6665, 0.6431], ["O", 0.3556, 0.1683, 0.9623], ["O", 0.7604, 0.7479, 0.7771], ["O", 0.1784, 0.6195, 0.8354], ["O", 0.66, 0.5561, 0.8796], ["Ta", 0.5687, 0.6688, 0.7648], ["O", 0.6227, 0.3873, 0.8027], ["O", 0.0275, 0.4987, 0.9628], ["O", 0.3967, 0.8059, 0.7929], ["O", 0.66, 0.8224, 0.6456], ["O", 0.1617, 0.3303, 0.6431], ["O", 0.3558, 0.3338, 0.8173], ["O", 0.3667, 0.5484, 0.8525], ["O", 0.0226, 0.2647, 0.7424], ["Ta", 0.1129, 0.9595, 0.8612], ["O", 0.9928, 0.9973, 0.9617], ["O", 0.1639, 0.6016, 0.904], ["O", 0.918, 0.7638, 0.7021], ["O", 0.4989, 0.4955, 0.9648], ["O", 0.328, 0.1594, 0.6449], ["O", 0.1034, 0.2828, 0.8126], ["O", 0.5802, 0.8145, 0.8547], ["O", 0.2305, 0.9287, 0.6991], ["O", 0.9046, 0.6275, 0.8059], ["O", 0.4932, 0.9992, 0.6442], ["La", 0.9531, 0.7414, 0.7552], ["O", 0.8455, 0.687, 0.6455], ["O", 0.5076, 0.6381, 0.8044], ["Ta", 0.9864, 0.7896, 0.9332], ["Ta", 0.5427, 0.957, 0.8819], ["O", 0.3353, 0.6625, 0.9627], ["O", 0.3853, 0.7541, 0.7006], ["O", 0.1453, 0.6932, 0.7368], ["O", 0.841, 0.6713, 0.9633], ["La", 0.0551, 0.6696, 0.6826], ["La", 0.544, 0.4183, 0.6944], ["O", 0.8251, 0.1356, 0.964], ["O", 0.7834, 0.4548, 0.694], ["O", 0.3818, 0.1884, 0.7712]]}, "definitions": "The barrier for holes is the channel's valence edge less the insulator's, and that for electrons is the insulator's conduction edge less the channel's. By our own rule, the glass's valence edge passes over one filled level for every 20 anions, which in oxides usually puts it 0.2 to 0.7 eV under the highest, and with nitrogen can put it further. Its conduction edge passes over up to as many empty levels that are spread over fewer than ten atoms.", "notes_on_the_results": {"known_limit": "Against 12 measured cases on GaN and SiC, ten of this method's conduction edges were within about 0.8 eV, as often high as low. MgO's was about 3 eV too low, and that of an oxide of Al and Ti 1.5 eV too high. So a change in the barrier for electrons between insulators was no better than predicting none. "}, "run_times": ["r²SCAN and HSE06 on the channel's crystal (8 atoms): 8 s on 16 vCPUs (Intel Xeon).", "melt, quench and vibrations of the glass with PET-MAD, 6 runs (96 atoms): 793 to 2,011 s each on 4 vCPUs (AMD EPYC, Intel Xeon).", "r²SCAN relaxation of the glass in the DFT code, 6 runs (96 atoms): 142 to 574 s each on 16 vCPUs (AMD EPYC, Intel Xeon).", "levels of the glass in the DFT code, once with HSE06 and twice with dielectric-dependent PBE0, 6 runs (96 atoms): 222 to 411 s each on 16 vCPUs (AMD EPYC, Intel Xeon).", "melt and quench of the insulator on the channel with PET-MAD, 10 runs (276 atoms): 872 to 1,686 s each on 16 vCPUs (AMD EPYC, Intel Xeon).", "r²SCAN relaxation of the stack in the DFT code, 10 runs (372 atoms): 216 to 773 s each on 16 vCPUs (AMD EPYC, Intel Xeon)."]}